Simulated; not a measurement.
{"formula": "ScHf2ZnN", "space_group": "P4/mmm", "property": "relaxed structure and formation energy", "method": {"name": "r²SCAN", "program": "dft", "known_error": "On compounds other than oxides and halides in our tests, it missed measured formation enthalpies by 0.06 eV per atom and volumes by 1.6% on average. Its competing phases and elements may have used any of our builds. Put on one zero, their energies agreed within 0.13 meV per atom in nine of ten, but about one magnetic run in fifty ended in another state."}, "notes": ["A learned potential took the relaxation's first steps, and DFT finished it. No distortion of lower symmetry was looked for, except any that an order of spins or orbitals brings, so the crystal may be unstable against one.", "The values with spin–orbit coupling rest on a further run, with no atom moved. All the others leave it out.", "The hull is built from a list of measured and predicted phases of these elements, in the same method. Most of those were relaxed by a learned potential and then loosely by DFT, which in a few left the potential's cell as it was.", "In our tests the cohesive energies of 22 transition metals missed by 0.4 eV per atom on average, and a compound carries its elements' errors in proportion.", "The states at the Fermi level are averaged over about 0.1 eV.", "Our list of phases has no other structure of this formula, so none was compared."], "values": {"formation_energy_eV_per_atom": -0.916, "energy_above_hull_meV_per_atom": 107, "cohesive_energy_eV_per_atom": 5.52, "band_gap_eV": 0.0, "states_at_fermi_level_per_eV_per_atom": 0.41, "unenhanced_sommerfeld_coefficient_mJ_per_K2_per_mol_of_atoms": 0.97, "density_g_per_cm3": 9.62, "volume_Å3_per_atom": 16.62, "magnetic_order": "none", "formation_energy_with_spin_orbit_eV_per_atom": -0.915, "band_gap_with_spin_orbit_eV": 0.0, "states_at_fermi_level_with_spin_orbit_per_eV_per_atom": 0.42, "dimensions_of_bonding": 3, "is_polar": false, "nearest_neighbours_Å": {"Sc–N": 2.17, "Hf–N": 2.19, "Hf–Zn": 3.08}, "neighbours": {"Sc": "2 N at 2.17 Å (180° apart), 8 Hf at 3.08 Å and 4 Zn at 3.09 Å", "Hf": "2 N at 2.19 Å (180° apart), 4 Sc at 3.08 Å, 4 Zn at 3.08 Å and 4 Hf at 3.09 Å", "Zn": "8 Hf at 3.08 Å and 4 Sc at 3.09 Å [cuboctahedron]", "N": "2 Sc at 2.17 Å and 4 Hf at 2.19 Å [NSc₂Hf₄ octahedron]"}, "lowest_mixture_of_other_formulas": [{"formula": "Hf3ZnN", "space_group": "Cmcm", "share_of_atoms": 0.667, "formation_energy_eV_per_atom": -0.98, "structure_is_from": "the Materials Project"}, {"formula": "Sc3ZnN", "space_group": "R-3c", "share_of_atoms": 0.333, "formation_energy_eV_per_atom": -1.109, "structure_is_from": "OQMD"}], "energy_above_that_mixture_meV_per_atom": 107}, "structure": {"cell": {"a": 4.372, "c": 4.349}, "sites": [["Sc", "1a", 0, 0, 0], ["Hf", "2e", 0, 0.5, 0.5], ["Zn", "1c", 0.5, 0.5, 0], ["N", "1b", 0, 0, 0.5]], "relaxed_in": "r²SCAN", "before_relaxation": {"source": "a calculated one from the Alexandria database", "space_group": "P4/mmm", "cell": {"a": 4.39, "c": 4.381}, "sites": [["Sc", "1a", 0, 0, 0], ["Hf", "2e", 0, 0.5, 0.5], ["Zn", "1c", 0.5, 0.5, 0], ["N", "1b", 0, 0, 0.5]]}}, "notes_on_the_results": {"notes": ["The formation energy is relative to hcp Sc (ferromagnetic in r²SCAN, unlike the real metal; the moments lower that metal by about 40 meV per Sc atom), hcp Hf, hcp Zn and N₂ molecules.", "No lower state came from starting with parallel or opposed spins."]}, "run_times": {"relaxation_and_ground_state": ["The learned potential PET-MAD, first guess at the structure, which DFT may not use (5 atoms): 10 s on 4 vCPUs (AMD EPYC).", "r²SCAN single point, 13 runs: from 6 s (5 atoms, 360 k-points, light settings) to 31 s (10 atoms, 196 k-points, spin-polarised, light settings) on 4 vCPUs (Intel Xeon), summing to 3.3 min.", "r²SCAN relaxation (5 atoms, 432 k-points, 4 steps): 12 s on 4 vCPUs (Intel Xeon).", "r²SCAN single point with band energies (5 atoms, 588 k-points, bands at 249 k-points): 12 s on 4 vCPUs (Intel Xeon).", "r²SCAN single point with density of states (5 atoms, 250 k-points, 2,000-point k-mesh for the density of states): 27 s on 4 vCPUs (Intel Xeon).", "r²SCAN+SOC single point with density of states (5 atoms, 250 k-points, 2,000-point k-mesh for the density of states): 11 s on 16 vCPUs (AMD EPYC).", "Together these used 20 vCPU-minutes."]}}